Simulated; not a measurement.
{"step": "Al(CH3CH(CH2)CH3)F* → AlF* + CH3CH(CH2)CH3*", "abbreviations": {"CH3CH(CH2)CH3": "isobutyl, C4H9"}, "face": "γ-TiAl(110)", "about": "Part of a network of reactions for the thermal atomic layer deposition of TiAl on itself. The slab was cut from the crystal at rev-vdW-DF2's lattice (a = 2.808, c = 4.064 Å), and is 8.4 Å thick, with its lowest 57% of atoms held and Al outermost. Its indices are those of the usual four-atom cell, whose a is √2 times that one. In rev-vdW-DF2 it had the lowest surface energy, by only 1 to 3%, of 8 endings of 5 low-index faces that aren't polar, each in its smallest cell, at chemical potentials midway between those of the film's equilibria with its two neighbouring solids. In rev-vdW-DF2's tests of this slab with Cl, CO and an adatom, a finer k-mesh than the energies' moved an energy of adsorption by up to 0.02 eV (1.3%), a wider cell (where the site was the same) by 0.02 eV (1.4%), and more held layers by 0.09 eV (6.0%), where the percentages are of those energies' mean size. The film is taken to be this form of the crystal, though it may grow in another, or be amorphous. The clean slab has no moment in rev-vdW-DF2, but r²SCAN+rVV10 has a magnetic state that is 5 meV an atom lower, which isn't used.", "method": "Plane-wave PAW DFT in our DFT code. rev-vdW-DF2 made the structures and vibrations, from starts that learned potentials proposed, and r²SCAN+rVV10, optB88-vdW and RPBE are single points on those structures. optB88-vdW is close kin to rev-vdW-DF2, so their agreement shows little, and RPBE has no dispersion, so it binds large fragments too weakly. A star marks what is adsorbed. Each fragment is alone in its cell on a clean face, where a film that grows is crowded and rough. Energies are electronic, with no zero-point energy unless they say so. The slab is Al48Ti36, with its lowest 48 atoms held, in a cell of 1.37 nm² by 27.5 Å, with a dipole correction. Its k-mesh is 2×2 shifted for structures and 3×3 for energies, which are extrapolated from a Gaussian smearing of 0.2 eV. Each energy had a search for lower electronic states. rev-vdW-DF2's also tested for a magnet, and the other methods have spin only where it found one. Wavenumbers are with the slab held still, so by the reduced mass the stretch of a bond to one of its atoms is too low, by up to about half where that atom is much the lighter. Reactants and products are each at their lowest found, and apart, from runs that aren't among those timed here. Atoms count as bonded within 1.22 times the sum of their covalent radii plus 0.1 Å, and hollows of different stacking aren't told apart.", "search": "The learned potential PET-MAD began 18 scans and 40 guesses with the bonds half made, and refined the lowest, which it also tried at 24 other places. Another learned potential climbed from 32 copies of the lowest tops. DFT tried 2 of the lowest paths, and a lower one may exist. Moves between sites and conformers are taken to be faster than the step. One calculator jumped between all these structures, which is the likely cause of any warning on its trajectory's energy.", "known_errors": ["Against 15 barriers of small molecules on Ru, Rh, Ir and NiAl, derived from measurements (three are those of functionals that match molecular beams, one of them RPBE), the mean absolute error was 0.41 eV (46% of the mean size) in rev-vdW-DF2, 0.50 (55%) in r²SCAN+rVV10, 0.35 (39%) in optB88-vdW and 0.16 (18%) in RPBE. On average rev-vdW-DF2 put the 7 from the gas 0.56 eV (77%) too low, the 5 splittings on the surface 0.29 eV (31%) too low and the 3 recombinations 0.28 eV (22%) too high. In rev-vdW-DF2, 29 differences between them of over 0.2 eV (0.87 on average) were 58% off, and 86% had the right sign. So rev-vdW-DF2 missed our pass mark (0.2 eV and 25%, with differences under 50% off and 85% right in sign). RPBE met it. Trends between faces are barely tested. No measured case had a halogen, a precursor or a large ligand, or was on Mo or a silicide.", "In all 26 whole reactions that were checked against tabulated enthalpies (of metal halides, carbonyls and RuO₄), all four methods put the way from the gaseous precursor to the film too far uphill, by a mean 1.6 to 1.9 eV a molecule (47% to 57% of the mean size). Their spread doesn't show this error, and how it's shared among the steps is unknown.", "A random 162 steps were searched again on PET-MAD alone, about three times as hard and from another seed. In rev-vdW-DF2 its top was over 0.1 eV lower (about 14% of a typical barrier) in 24, and that much higher in 11. Only 10 of the lower ones were converged saddles that lead to the products, and those were at most 0.5 eV lower.", "As a test of the program alone, VASP made r²SCAN+rVV10 single points on the same structures for 1099 steps of smaller fragments without spin. Its barriers differed from our DFT code's by a mean 0.004 eV (0.6% of their mean size), and by at most 0.03."], "outcome": "The top is a saddle that was converged on DFT's forces, with a negative curvature along its mode. DFT relaxations from its two sides gave the structures before and after it. Those could stop at 0.05 eV/Å, so either may be a shelf and no true minimum.", "top_above_the_reactants_eV": {"rev-vdW-DF2": 0.52, "r²SCAN+rVV10": 0.55, "optB88-vdW": 0.53, "RPBE": 0.54, "range": "0.03 eV, 6% of their mean size (0.03 eV without RPBE)"}, "reaction_energy_eV": {"rev-vdW-DF2": 0.58, "r²SCAN+rVV10": 0.67, "optB88-vdW": 0.57, "RPBE": 0.48, "range": "0.19 eV, 33% of their mean size (0.10 eV without RPBE)", "signs": "agree"}, "rates": {"about": "By transition-state theory, at kT/h over the highest in free energy of the top and the two sides, with no tunnelling, diffusion or count of equivalent paths. Where two fragments meet, a constant is per site, and is to be multiplied by both coverages. The adsorbate's atoms vibrate harmonically on a rigid slab, with imaginary modes and those under 50 cm⁻¹ raised to that, which understates the entropy of what is loosely bound.", "°C": [200, 300, 400], "forward": {"rev-vdW-DF2_zero_point_change_to_the_top_eV": -0.01, "rev-vdW-DF2_prefactor_over_the_top_at_300_°C_per_s": "3.7e+12", "log10_rate_constant_per_s": {"rev-vdW-DF2": [7.1, 8.1, 8.7], "r²SCAN+rVV10": [6.7, 7.8, 8.5], "optB88-vdW": [6.9, 7.9, 8.6], "RPBE": [6.9, 7.9, 8.6], "range": [0.4, 0.3, 0.2], "range_without_RPBE": [0.4, 0.3, 0.2]}}, "backward": {"rev-vdW-DF2_zero_point_change_to_the_top_eV": 0.01, "rev-vdW-DF2_prefactor_over_the_top_at_300_°C_per_s": "6.7e+11", "log10_rate_constant_per_s": {"rev-vdW-DF2": [12.3, 12.2, 12.2], "r²SCAN+rVV10": [13.0, 12.8, 12.7], "optB88-vdW": [12.2, 12.1, 12.1], "RPBE": [11.1, 11.2, 11.3], "range": [1.9, 1.6, 1.4], "range_without_RPBE": [0.8, 0.7, 0.6]}}}, "in_rev-vdW-DF2": {"apart": {"Al(CH3CH(CH2)CH3)F*": "Al to 4 Al and 1 Ti; F to 1 Al", "AlF*": "Al to 4 Al and 1 Ti", "CH3CH(CH2)CH3*": "C to 1 Al"}, "along_the_path": {"before": {"eV_against_the_top_on_the_structures_mesh": -0.03, "parting_Al1–C2_Å": 2.27, "bonded": "Al to 3 Al and 1 Ti; C to 1 Al"}, "top": {"eV_against_the_top_on_the_structures_mesh": 0.0, "parting_Al1–C2_Å": 2.68, "bonded": "Al to 4 Al and 1 Ti; C to 1 Al"}, "after": {"eV_against_the_top_on_the_structures_mesh": -0.03, "parting_Al1–C2_Å": 3.32, "bonded": "Al to 4 Al and 1 Ti; C to 1 Al"}}, "at_the_top": {"bonds_to_the_slab_Å": {"Al1–Ti(s)": [2.56], "Al1–Al(s)": [2.65, 2.85, 2.87, 3.03], "C2–Al(s)": [2.09]}, "own_bonds_Å": {"C2–C5": 1.54, "C5–C7": 1.53, "C5–C11": 1.53, "Al1–F15": 1.68}, "bader_charge_e": -0.94, "bader_charges_e": {"Al1": 0.71, "C2": -0.73, "C5": 0.08, "C7": 0.03, "C11": 0.01, "F15": -0.89}, "work_function_eV": {"clean": 4.29, "with_it": 4.44}, "d_band_centre_of_the_bonded_atoms_when_clean_eV": 1.13, "largest_move_of_a_slab_atom_Å": 0.36, "wavenumbers_cm-1": "39i 40 46 68 94 120 141 163 191 214 241 254 301 377 394 512 588 769 800 893 928 939 981 1041 1142 1152 1181 1281 1287 1346 1363 1379 1430 1436 1446 1452 2743 2883 2912 2920 2928 2975 2992 3000 3003", "structure_Å": "Al1 0.00 0.00 1.25; C2 2.15 -1.16 2.35; H3 1.66 -0.37 2.96; H4 3.22 -0.87 2.39; C5 1.95 -2.51 3.05; H6 2.34 -3.31 2.38; C7 2.77 -2.60 4.35; H8 2.44 -1.82 5.06; H9 3.84 -2.45 4.15; H10 2.64 -3.58 4.83; C11 0.47 -2.80 3.31; H12 0.04 -2.05 3.99; H13 -0.11 -2.80 2.37; H14 0.34 -3.79 3.77; F15 -0.54 0.33 2.81; Ti(s) -0.10 0.22 -1.29; Al(s) 2.14 -1.21 0.27; Al(s) -2.27 -1.18 -0.02; Al(s) 1.98 1.64 -0.04; Al(s) -2.24 1.60 -0.02"}}, "notes": ["In rev-vdW-DF2, r²SCAN+rVV10, optB88-vdW the top lies below the reactants or the products, so the barrier is only the rise to the higher of those."], "run_times": ["a search for a fragment's poses with the learned potential PET-MAD (99 atoms): 897 s on 16 vCPUs (AMD EPYC).", "a search for a step's saddles with the learned potential PET-MAD (99 atoms): 1,708 s on 16 vCPUs (Intel Xeon).", "rev-vdW-DF2 search for a saddle and its ends in our DFT code, with the learned potential PET-MAD choosing the steps (99 atoms): 2,810 s on 16 vCPUs (Intel Xeon).", "rev-vdW-DF2 relaxation of a slab in our DFT code (84 atoms): 24 s on 16 vCPUs (AMD EPYC).", "rev-vdW-DF2 single point on a slab in our DFT code, with a search for lower electronic states, 3 runs (84 to 99 atoms): 22 to 315 s each on 16 vCPUs (AMD EPYC).", "r²SCAN+rVV10 single point on a slab in our DFT code, with a search for lower electronic states, 2 runs (84 to 99 atoms): 122 to 184 s each on 16 vCPUs (AMD EPYC).", "optB88-vdW single point on a slab in our DFT code, with a search for lower electronic states, 2 runs (84 to 99 atoms): 37 to 59 s each on 16 vCPUs (AMD EPYC).", "RPBE single point on a slab in our DFT code, with a search for lower electronic states, 2 runs (84 to 99 atoms): 27 to 138 s each on 16 vCPUs (AMD EPYC, Intel Xeon).", "searches for saddles and their ends with a learned potential, and not DFT (99 atoms): 53 s on one shared H100.", "rev-vdW-DF2 force constants of an adsorbate by finite differences in our DFT code, 3 runs (99 atoms): 557 to 1,181 s each on 16 vCPUs (AMD EPYC, Intel Xeon)."]}